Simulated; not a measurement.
{"formula": "V3WFe2", "space_group": "Cmmm", "property": "magnetic ground state among collinear orders", "method": {"name": "r²SCAN", "program": "dft", "known_error": "On metals of V to Ni other than oxides and halides in our tests, it told rightly whether a magnet has a net moment or is an antiferromagnet in 82 of 96, made strong magnets' net moments 14% too large on average, and gave moments to 13 of 22 that have no magnetic order. Its competing phases and elements may have used any of our builds. Put on one zero, their energies agreed within 0.13 meV per atom in nine of ten, but about one magnetic run in fifty ended in another state."}, "notes": ["The moments are spins alone, and a site's is that within a sphere whose radius is about 0.4 of its atom's shortest bond.", "A label such as V1 counts that element's sites, in the structure's order.", "The values with spin–orbit coupling rest on a further run, with no atom moved and the spins started along c. All the others leave it out.", "The polarisation is averaged over about 0.1 eV.", "Moments that are too large can reverse the polarisation's sign, as they do in iron.", "r²SCAN puts the magnetic metals Cr, Fe and Co too low in energy beside many of their compounds, so one that has been made can seem unstable, most of all where that element is among its competing phases.", "In our tests r²SCAN made most magnetic metals' net moments too large, a few by over half. A weak moment can be several times too large, and even a large one may not be real."], "caution": "Some of these results are doubtful; see the notes after them.", "values": {"magnetic_order": "ferrimagnetic", "kind_of_order_is_decided_in_this_method": true, "net_moment_μB_per_formula_unit": 1.52, "magnetisation_T": 0.22, "site_moments_μB": {"V1": -1.05, "V2": -0.99, "W": 0.38, "Fe1": 2.54, "Fe2": 2.36, "Fe3": 2.45}, "spin_polarisation_at_fermi_level_percent": 30, "with_spin_orbit": {"sizes_of_spin_moments_μB": {"V": 1.08, "W": 0.39, "Fe": {"from": 2.35, "to": 2.5}}, "net_spin_moment_μB_per_formula_unit": 1.19}, "without_it_on_the_same_k_points": {"sizes_of_spin_moments_μB": {"V": 1.09, "W": 0.4, "Fe": {"from": 2.35, "to": 2.5}}, "net_spin_moment_μB_per_formula_unit": 1.16}, "list_of_orders": [{"order": "the ground state's order (spins opposed in all of the Fe2–V2 pairs at 2.55 Å, all of the Fe3–V1 pairs at 2.56 Å, all of the Fe2–V1 pairs at 2.56 Å, all of the Fe3–V2 pairs at 2.57 Å and all of the Fe1–V2 pairs at 2.59 Å)", "energy_meV_per_magnetic_atom": 0}, {"order": "spins opposed in all of the Fe2–V2 pairs at 2.55 Å, all of the Fe3–V1 pairs at 2.56 Å, all of the Fe2–V1 pairs at 2.56 Å, 2/3 of the Fe3–V2 pairs at 2.57 Å and all of the Fe1–V2 pairs at 2.59 Å (0.6 to 1.2 μB on V)", "energy_meV_per_magnetic_atom": 50}, {"order": "spins opposed in all of the Fe2–V2 pairs at 2.55 Å, all of the Fe3–V1 pairs at 2.56 Å, all of the Fe2–V1 pairs at 2.56 Å, all of the Fe3–V2 pairs at 2.57 Å and none of the Fe1–V2 pairs at 2.59 Å (0.7 μB on V)", "energy_meV_per_magnetic_atom": 56}]}, "structure": {"cell": {"a": 4.234, "b": 12.687, "c": 5.931}, "sites": [["V", "4k", 0, 0, 0.2564], ["V", "8n", 0, 0.3346, 0.2554], ["W", "4i", 0, 0.1642, 0], ["Fe", "2b", 0.5, 0, 0], ["Fe", "2c", 0.5, 0, 0.5], ["Fe", "4j", 0, 0.1666, 0.5]], "relaxed_in": "r²SCAN", "starting_structure": "a guess, made by putting other elements into a known structure and scaling its cell"}, "ground_state": {"method": "r²SCAN", "program": "dft", "energy_above_hull_meV_per_atom": 61}, "notes_on_the_results": {"notes": ["By their coarse meshes of k-points, the list's energies can be several meV off.", "Spins are opposed in all of the Fe2–V2 pairs at 2.55 Å and in all of the Fe3–V1 pairs at 2.56 Å.", "This is the lowest state found from 88 collinear starts. The list's distances and energies, per V or Fe atom, are from rougher runs with fewer k-points, on the structure relaxed from parallel spins. Some spins of a parallel start turned over by themselves, so there is no relaxed parallel state to compare with. The list leaves out further states, from +97 up."]}}